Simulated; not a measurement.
{"formula": "LiSr3NbO6", "space_group": "R-3c", "property": "Seebeck coefficient against doping and temperature", "of": {"carriers": "holes"}, "method": {"name": "Boltzmann equation at a constant relaxation time, on r²SCAN's bands with spin–orbit coupling", "program": "The DFT code and BoltzTraP2 26.3.1", "known_error": "In our only tests with gaps over 1 eV in r²SCAN, on three oxides and TiCoSb, whose gaps reach 2.2 eV, it fell short of all 14 measured coefficients, typically by a third."}, "notes": ["BoltzTraP2 interpolated the bands from 103 k-points that symmetry leaves distinct, and misses further points near the edges by about 1 meV.", "Each mass is that of one parabolic band with as many holes and the same conductivity or Seebeck coefficient.", "The values without an axis are for grains of all orientations side by side.", "While one sign of carrier conducts, the coefficient depends on how the relaxation time changes with energy, and not on its length. The second set of values has scattering in proportion to the density of states, which in doped crystals missed measurements by more, nearly always falling short, and sometimes had the wrong sign.", "Doping only moves the Fermi level in the static crystal's bands, which is crude at 10²¹ per cm³. Phonon drag and polarons are left out, and whether the crystal can be so doped or so heated isn't calculated.", "The remaining notes are on the crystal's structure and ground state.", "In a wide-gap oxide of Ti, V, Nb, Ta, Mo or W, the gap in r²SCAN is typically 0 to 15% below the measured edge of absorption, by our tests."], "caution": "Some of these results are doubtful; see the notes after them.", "values": {"net_doping_per_cm3": [1e+18, 1e+19, 1e+20, 1e+21], "seebeck_coefficient_microvolt_per_K": {"300 K": [725, 527, 330, 146], "600 K": [805, 606, 408, 214], "900 K": [849, 651, 452, 256]}, "seebeck_coefficient_with_scattering_by_density_of_states_microvolt_per_K": {"300 K": [670, 472, 275, 94], "600 K": [755, 556, 358, 166], "900 K": [805, 607, 409, 213]}, "seebeck_coefficient_by_axis_microvolt_per_K": {"a": {"300 K": [724, 526, 330, 150], "600 K": [812, 614, 416, 223], "900 K": [856, 658, 460, 263]}, "c": {"300 K": [726, 527, 330, 142], "600 K": [797, 599, 401, 206], "900 K": [841, 642, 444, 248]}}, "conductivity_over_relaxation_time_1e18_per_ohm_m_s": {"300 K": [0.0083, 0.083, 0.82, 7.2], "600 K": [0.0056, 0.056, 0.55, 5.1], "900 K": [0.004, 0.04, 0.4, 3.8]}, "conductivity_over_relaxation_time_by_axis_1e18_per_ohm_m_s": {"a": {"300 K": [0.0062, 0.062, 0.61, 5.3], "600 K": [0.0043, 0.043, 0.42, 3.9], "900 K": [0.0032, 0.032, 0.32, 3.0]}, "c": {"300 K": [0.013, 0.13, 1.2, 11], "600 K": [0.0082, 0.081, 0.81, 7.3], "900 K": [0.0057, 0.057, 0.56, 5.3]}}, "fermi_level_below_the_valence_band_top_eV": {"300 K": [-0.16, -0.1, -0.04, 0.04], "600 K": [-0.38, -0.26, -0.14, -0.01], "900 K": [-0.62, -0.44, -0.27, -0.08]}, "conductivity_mass_in_electron_masses": {"300 K": [3.4, 3.4, 3.4, 3.9], "600 K": [5.1, 5.1, 5.1, 5.6], "900 K": [7.0, 7.0, 7.0, 7.5]}, "seebeck_mass_in_electron_masses": {"300 K": [6.0, 6.0, 6.0, 5.8], "600 K": [5.6, 5.6, 5.6, 5.4], "900 K": [5.2, 5.2, 5.2, 5.1]}, "highest_power_factor_over_relaxation_time_1e10_W_per_m_K2_s": {"300 K": 16, "600 K": 23, "900 K": 25}, "doping_at_that_power_factor_per_cm3": {"300 K": 7e+20, "600 K": 1e+21, "900 K": 1e+21}, "seebeck_coefficient_at_that_power_factor_microvolt_per_K": {"300 K": 168, "600 K": 214, "900 K": 256}, "gap_of_these_bands_eV": 3.84}, "structure": {"cell": {"a": 9.802, "c": 11.17}, "sites": [["Li", "6a", 0, 0, 0.25], ["Sr", "18e", 0.3534, 0, 0.25], ["Nb", "6b", 0, 0, 0], ["O", "36f", 0.0243, 0.1763, 0.3955]], "relaxed_in": "r²SCAN", "starting_structure": "a calculated one from the Materials Project"}, "ground_state": {"method": "r²SCAN", "program": "dft", "energy_above_hull_meV_per_atom": 0, "magnetic_order": "none"}, "notes_on_the_results": {"notes": ["The bands have a gap of 3.84 eV, against a gap of 3.85 eV without spin–orbit coupling.", "Within 0.3 eV of their top, the valence bands have maxima at the zone-boundary point k = (0.5, 0.5, 0) (3 valleys), at the zone-boundary point k = (0, 1, 0.5) (one valley, 0.08 eV lower), at Γ (one valley, 0.22 eV lower) and at a point near k = (0.28, 0.28, 0) (6 valleys, 0.30 eV lower). Here k is in the reciprocal axes of the conventional cell. Valleys with a barrier of under 15 meV between them count as one.", "The highest power factor is sought among the dopings of 10¹⁷ to 10²¹ per cm³ that give the coefficient the carriers' own sign, and leave the Fermi level within 0.5 eV of the gap. At 600 and 900 K it is still rising at one of those limits."]}, "run_times": {"this_property": ["r²SCAN+SOC single point with band energies, 2 runs (22 atoms, 32 k-points): 20 s (bands at 23 k-points) and 60 s (bands at 112 k-points) on 16 vCPUs (AMD EPYC).", "BoltzTraP2, band interpolation and Boltzmann transport (22 atoms, 22 bands, 103 irreducible k-points): 5 s on 4 vCPUs (Intel Xeon).", "BoltzTraP2, band interpolation and search for valleys (22 atoms, 22 bands, 103 irreducible k-points): 2 s on 4 vCPUs (Intel Xeon).", "Together these used 22 vCPU-minutes."]}}